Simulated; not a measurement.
{"formula": "FeAsP", "space_group": "P2_1/c", "property": "lattice thermal conductivity", "of": {"temperature_K": 600}, "method": {"name": "the phonons' Boltzmann equation with three-phonon, four-phonon and isotope scattering, and wave-like tunnelling between branches, on forces from r²SCAN", "program": "The DFT code, phono3py 4.13 and FourPhonon 1.3, with our own scripts for the force constants", "known_error": "In our test of r²SCAN near 300 K on 44 crystals that are bonded in three dimensions, it lay typically 13% above single crystals' measured values and 50% above polycrystals', and one in ten was off by a factor of 2."}, "notes": ["As and P are ordered here on sites with like surroundings, over which a real sample may mix them at random. The conductivity is the ordered model's. Scattering by disorder is left out, so the disordered alloy's may be several times lower, above all where it mixes unlike masses.", "The conductivity is a mean over directions, for the perfect lattice as it is at 0 K, whether or not that survives to this temperature.", "The force constants were fitted to the forces in 118 randomly displaced supercells, with Born charges found by perturbation theory with r²SCAN.", "The strongest bonds set the cubic forces' share, which says little of a loosely held atom.", "The carriers' medians are weighted by the heat that each mode carries, and that of the free path needn't be the product of the other two. These medians follow whichever modes still carry the heat, so more scattering can raise them.", "Branches are counted from the lowest at each wavevector.", "The phonons' mesh has 729 wavevectors, and a listed mode's share of the heat is that of all its equivalent wavevectors together. The modes nearest Γ also stand for the longer waves that the mesh misses, so their shares, and those of the lowest frequencies, depend on the mesh.", "Tunnelling between branches is in the conductivity, and is left out of the shares of the heat and of the medians.", "The grains' walls are taken to scatter every phonon. The values by axis within one grain include tunnelling.", "Wavevectors q are in the reciprocal axes of the conventional cell.", "The remaining notes are on the crystal's structure and ground state.", "r²SCAN puts the magnetic metals Cr, Fe and Co too low in energy beside many of their compounds, so one that has been made can seem unstable, most of all where that element is among its competing phases."], "values": {"conductivity_W_per_m_K": 15, "conductivity_by_axis_W_per_m_K": {"a": 12, "b": 16, "c": 16}, "principal_conductivities_W_per_m_K": [12, 16, 17], "isotopically_pure_conductivity_W_per_m_K": 15, "conductivity_in_100_nm_grains_W_per_m_K": 10, "conductivity_by_axis_within_one_100_nm_grain_W_per_m_K": {"a": 8.1, "b": 11, "c": 10}, "frequency_below_which_heat_is_carried_in_100_nm_grains_cm-1": {"50%": 131, "90%": 264}, "percent_of_heat_by_the_lowest_three_branches_in_100_nm_grains": 63, "lattice_thermal_diffusivity_mm2_per_s": 5.1, "isochoric_heat_capacity_MJ_per_m3_K": 2.89, "heat_carriers": {"median_free_path_nm": 38, "median_speed_km_per_s": 3.9, "median_lifetime_ps": 9.0, "percent_of_heat_capacity_that_carries_half_the_heat": 1.8}, "frequency_below_which_heat_is_carried_cm-1": {"50%": 112, "90%": 227}, "percent_of_heat_by_frequency_cm-1": {"0 to 50": 12, "50 to 100": 29, "100 to 150": 34, "150 to 200": 12, "200 to 250": 4, "250 to 300": 5, "over 300": 3}, "percent_of_heat_by_branch": {"1": 27, "2": 23, "3": 23, "4": 4, "5": 5, "6": 2, "7 to 36": 16}, "modes_that_carry_the_most_heat": [{"branch": 3, "at": "q = (0, 0, 1/9)", "equivalent_wavevectors": 2, "frequency_cm-1": 55, "speed_km_per_s": 7.4, "lifetime_ps": 48, "percent_of_heat": 2.3}, {"branch": 1, "at": "q = (0, 1/9, 0)", "equivalent_wavevectors": 2, "frequency_cm-1": 25, "speed_km_per_s": 3.8, "lifetime_ps": 130, "percent_of_heat": 1.6}, {"branch": 3, "at": "q = (0, 1/9, 1/9)", "equivalent_wavevectors": 4, "frequency_cm-1": 76, "speed_km_per_s": 7.6, "lifetime_ps": 16, "percent_of_heat": 1.4}, {"branch": 3, "at": "q = (0, 1/9, 0)", "equivalent_wavevectors": 2, "frequency_cm-1": 51, "speed_km_per_s": 7.8, "lifetime_ps": 27, "percent_of_heat": 1.3}, {"branch": 2, "at": "q = (1/9, 0, 0)", "equivalent_wavevectors": 2, "frequency_cm-1": 33, "speed_km_per_s": 4.5, "lifetime_ps": 64, "percent_of_heat": 1.2}, {"branch": 2, "at": "q = (1/9, 0, −1/9)", "equivalent_wavevectors": 2, "frequency_cm-1": 32, "speed_km_per_s": 4.5, "lifetime_ps": 61, "percent_of_heat": 1.1}, {"branch": 2, "at": "q = (0, 1/9, 1/9)", "equivalent_wavevectors": 4, "frequency_cm-1": 48, "speed_km_per_s": 4.8, "lifetime_ps": 32, "percent_of_heat": 1.1}, {"branch": 3, "at": "q = (1/9, 1/9, 0)", "equivalent_wavevectors": 4, "frequency_cm-1": 70, "speed_km_per_s": 7.2, "lifetime_ps": 14, "percent_of_heat": 1.1}], "heat_capacity_weighted_anharmonic_linewidth_percent_of_frequency": 0.6, "cubic_forces_at_classical_thermal_displacements_percent_of_harmonic": 16, "four_phonon_percent_of_heat_carrying_phonons_scattering": 5, "tunnelling_percent_of_conductivity": 1}, "structure": {"cell": {"a": 5.595, "b": 5.799, "c": 5.807, "beta": 118.77}, "sites": [["Fe", "4e", 0.2399, 0.0064, 0.4917], ["As", "4e", 0.3353, 0.6311, 0.6659], ["P", "4e", 0.1592, 0.1372, 0.8147]], "relaxed_in": "r²SCAN", "starting_structure": "a calculated one from the Alexandria database"}, "ground_state": {"method": "r²SCAN", "program": "dft", "energy_above_hull_meV_per_atom": 33, "magnetic_order": "none"}, "notes_on_the_results": {"notes": ["The direction of the lowest principal value lies 1° from a.", "The conductivity would be 7% higher without four-phonon scattering, and 1% lower in the relaxation-time approximation.", "Our own correction for the longest sound waves, which phono3py's mesh samples poorly, gives 10% of the conductivity.", "By the fitted force constants, the lowest optical mode at Γ is 129 cm⁻¹, with 66% of its kinetic energy on As, 20% on Fe and 14% on P; and the lowest mode of the waves that double the cell, at q = (0, 1/2, 0), is 106 cm⁻¹, moving the atoms mostly along a, with 58% of its kinetic energy on As, 24% on Fe and 18% on P. A mode can be low because its atoms are heavy, so these shares needn't show which atom is held most loosely.", "A separate calculation of its harmonic spectrum, by frozen waves, found no imaginary mode at its own wavevectors.", "The remaining notes are on the crystal's structure and ground state.", "At its size, the gap in r²SCAN is typically 20 to 40% too narrow, by our tests, and can be under half the real one."]}, "run_times": {"this_property": ["Drawing of randomly displaced supercells: 1 s on 4 vCPUs (Intel Xeon).", "r²SCAN single point, 96 runs: from 6 s (60 atoms, 6 k-points) to 65 s (60 atoms, 16 k-points) on 16 vCPUs, summing to 28 min.", "r²SCAN single point, 26 runs: from 28 s (36 atoms, 9 k-points) to 67 s (48 atoms, 2×2×2 k-mesh) on 4 vCPUs (Intel Xeon), summing to 19 min.", "r²SCAN DFPT permittivity and Born charges with their ground state (12 atoms, 240 k-points, further k-points of its own for the field's response): 48 s on 16 vCPUs (Intel Xeon).", "phono3py and FourPhonon, phonon Boltzmann transport with three-phonon scattering and randomly sampled four-phonon processes, after a fit of force constants to given forces (12 atoms, 729 three-phonon q-points): 6.1 min on 16 vCPUs (AMD EPYC).", "Together these used 11 vCPU-hours."]}}